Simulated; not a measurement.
{"formula": "La2O2Se", "space_group": "P-3m1", "property": "point defect", "of": {"defect": "Mg on La's site"}, "method": {"name": "DD-RSH-CAM supercell at one k-point, with the atoms held where r²SCAN left them after a search in PBEsol, and corrected for its size", "program": "VASP 6.6.1, with our DFT code for the band gap and the permittivities, and pydefect 0.10.1 for the correction", "known_error": "Four deep acceptors' levels were 0.4 to 1.2 eV deeper than measured."}, "notes": ["Charges from +1 to −1 were calculated, in a supercell of 50 atoms whose images lie 10.1 Å apart. There, at one mean-value k-point, away from Γ, VASP relaxed nine defect structures with PBEsol, and then, with r²SCAN, the best at each charge that the defect held. A relaxation stops, often at its first step in the second functional, once it is predicted to gain under 4 meV more in the first or 8 meV in the second, and that gain is counted. One that runs out of steps may have up to 50 meV left. The size correction (after Kumagai and Oba) uses a static permittivity of 15.7 to 16.2 by axis.", "Only the nearest neighbours are listed, so longer bonds may be left out.", "In our tests on nine oxides of Zn, Cd or main-group metals, DD-RSH-CAM's gap was always wider than the measured one, by 0.7 eV on average. So this gap may be too wide, and levels may lie nearer one edge or both than is given.", "The remaining notes are on the crystal's structure and ground state.", "The gap in r²SCAN is typically 20 to 30% too narrow, by our tests."], "caution": "Some of these results are doubtful; see the notes after them.", "structure": {"cell": {"a": 4.093, "c": 7.172}, "sites": [["La", "2d", "1/3", "2/3", 0.2885], ["O", "2d", "1/3", "2/3", 0.6236], ["Se", "1a", 0, 0, 0]], "relaxed_in": "r²SCAN", "starting_structure": "a measured one from the Crystallography Open Database"}, "values": {"host_band_gap_eV": 3.93, "stable_charges": [0, -1], "further_charges_may_be_stable": true, "transition_levels": [{"charges": "0/-1", "above_valence_band_eV": 0.67, "below_conduction_band_eV": 3.26}]}, "ground_state": {"method": "r²SCAN", "program": "our DFT code", "energy_above_hull_meV_per_atom": 0, "magnetic_order": "none"}, "notes_on_the_results": {"notes": ["VASP then ran DD-RSH-CAM on three of the defect's structures and on the perfect cell, with the atoms held. Those are the states that were stable in r²SCAN or might become so, and the hybrid hasn't tested any other charge. The valence-band top is the perfect cell's highest level, moved by r²SCAN's step from its k-point to the true top, and the gap of 3.9 eV is DD-RSH-CAM's by our DFT code. DD-RSH-CAM's share of exact exchange falls from 100% at short range to 19% at long range, which is the inverse of the crystal's electronic permittivity, and is half way between at 0.4 Å.", "As the Fermi level rises through the gap, the defect's charge goes from 0 to −1. (0/−1) lies 0.67 eV above the valence-band top and 3.26 eV below the conduction-band bottom. No positive state was found to be stable in the gap (but no starting structure put a second hole into the first one's distortion).", "Counting from the valence-band top, the study from r²SCAN's energies, in HSE06's gap of 3.4 eV, has (0/−1) at 0.56 eV. That puts (0/−1) 2.82 eV below HSE06's conduction-band bottom. That study's energy at a charge of 0 isn't plain r²SCAN's, whose self-interaction tends to spread a carrier. The trapped hole's energy is taken from its orbital, as calculated in the same structure without that carrier.", "At a charge of −1, it has 4 O at 2.06 to 2.23 Å, where La had 4 O at 2.40 to 2.45 Å and 3 Se at 3.14 Å (of which 3 Se are now 3.46 Å away), and lies 0.4 Å off the site. At a charge of 0, with one unpaired electron and 73% of the atoms' spin on two Se, it has 4 O at 2.02 to 2.23 Å, where La had 4 O at 2.40 to 2.45 Å and 3 Se at 3.14 Å (of which 3 Se are now 3.43 to 3.51 Å away), and lies 0.5 Å off the site.", "With self-interaction taken out, the study in r²SCAN traps a hole 0.56 eV from the valence-band top, at a charge of 0. Methods can differ by half an eV or more on such a carrier, even on one structure.", "Much of the conduction-band bottom lies on La, whose 4f levels r²SCAN misplaces, so the defect's levels are less sure than usual. Not every starting structure settled in the search for a distortion that traps a hole at a charge of −1, so a lower state at a charge of 0 may have been missed."]}, "run_times": {"this_property": ["Our DFT code, r²SCAN DFPT permittivity and Born charges with their ground state (5 atoms, 196 k-points, further k-points of its own for the field's response): 9 s on 4 vCPUs (Intel Xeon 6975P-C).", "Our DFT code, RPA@r²SCAN dielectric matrix at one q-point with its ground state (5 atoms, 9 k-points, 934 empty bands, 150 eV screening cutoff): 7 s on 16 vCPUs (AMD EPYC).", "Our DFT code, DD-RSH-CAM single point (5 atoms, 144 k-points): 15 s on 16 vCPUs (AMD EPYC).", "Our DFT code, r²SCAN single point (5 atoms, 144 k-points): 4 s on 4 vCPUs (Intel Xeon 6975P-C).", "Our DFT code, HSE06 single point (5 atoms, 144 k-points): 18 s on 16 vCPUs (AMD EPYC).", "Our DFT code, r²SCAN single point with band energies (5 atoms, 196 k-points, bands at 4 k-points): 6 s on 4 vCPUs (Intel Xeon Platinum 8375C).", "Our DFT code, r²SCAN DFPT Γ-point phonons, permittivity and Born charges with their ground state (5 atoms, 196 k-points, further k-points of its own for the field's response): 12 s on 16 vCPUs (AMD EPYC).", "pydefect, finite-size charge corrections, 19 runs: 2 to 4 s each on 4 vCPUs, summing to 45 s.", "Its runs, timed or not, include those on the perfect crystal, and the semilocal search for the defect's structures."]}}